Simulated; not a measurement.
{"formula": "MnRuRhAl", "space_group": "F-43m", "property": "magnetic moments under pressure", "method": {"name": "r²SCAN, from cells of slightly less and more volume with the shape and atoms relaxed, at 0 K", "program": "dft", "known_error": "In our tests of r²SCAN on three strongly magnetic metals, the net moment's fall with pressure was within 12% of the measured one in two of them, but three times too small in YFe₂, and in 29 crystals whose d ln m/d ln V was 1 or more, another meta-GGA found no magnetic order in half, and typically differed by a factor of two in the rest."}, "notes": ["The remaining notes are on the crystal's structure and ground state.", "r²SCAN can give a metal moments that are too large, or that the real one lacks, and can choose the wrong order."], "caution": "The crystal's structure or ground state is in some doubt; see the notes after the results.", "structure": {"cell": {"a": 5.982}, "sites": [["Mn", "4a", 0, 0, 0], ["Ru", "4c", 0.25, 0.25, 0.25], ["Rh", "4d", 0.75, 0.75, 0.75], ["Al", "4b", 0.5, 0.5, 0.5]], "relaxed_in": "r²SCAN", "starting_structure": "a calculated one from the Alexandria database"}, "values": {"log_moment_slope_with_log_volume": 0.7, "hydrostatic_bulk_modulus_GPa": 208}, "ground_state": {"method": "r²SCAN", "program": "dft", "energy_above_hull_meV_per_atom": 8, "magnetic_order": "antiferromagnetic"}, "notes_on_the_results": {"notes": ["With 2% less and more volume (steps of 0.02 in ln V), and the shape and atoms relaxed, in the same magnetic order, the pressure changes by +4.35 and −3.96 GPa, which is a bulk modulus of 208 GPa.", "The integral of the spin density's size, which is 1.07 μB per atom, changes by −1.40% when squeezed and by +1.40% when stretched, so d ln m/d ln V is 0.70.", "The remaining notes are on the crystal's structure and ground state.", "In its magnetic order, a distortion shifts atoms by up to 0.01 Å, which is averaged out in the structure that is given."]}, "run_times": {"this_property": ["r²SCAN relaxation in a fixed cell, 5 runs (8 atoms, 864 k-points, spin-polarised): from 9 s (1 step) to 37 s (4 steps) on 16 vCPUs, summing to 81 s."]}}